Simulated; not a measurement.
{"material": "Al0.83Sc0.17N with compensating vacancies on 4.17% of the cation sites and compensating vacancies on 4.17% of the N sites, stress-free", "series": ["Wurtzites with 2 anion vacancies and 2 cation vacancies, in a cell of 48 formula units, stress-free: the host changes", "Al0.83Sc0.17N with n anion vacancies and n cation vacancies, in a cell of 48 formula units, stress-free: the number n changes"], "method": "Plane-wave PAW DFT in our DFT code, with static nuclei, in a neutral periodic cell of 48 formula units, Al38Sc8N46. Structures were searched with the learned potential PET-MAD, which also proposed the steps, and relaxed on r²SCAN+rVV10's forces at the k-point (¼, ¼, ¼). Values in r²SCAN, PBEsol and LDA are each relaxed again in that functional, on its own lattice, and HSE06's are single points on the r²SCAN+rVV10 structures. Energies, gaps and charges are taken on four k-points that include Γ, after a search for lower electronic states, which also tries spin in the main method, and in the others if the gap is narrow. A gap is between the last filled and the first empty level there, a defect's included. The smooth cutoff is centred at 570 eV, or 510 eV in HSE06. The cell's size and c/a are free, and it keeps its hexagonal shape. The cations are in one fixed quasi-random arrangement. Coordinations are Hoppe's effective ones, with their weighted bond lengths. The dopants' and vacancies' sites aren't searched again in the reversed state, so it can differ in energy. Uniform reversal is a climbing elastic band on which the columns of atoms along c are held in step. The atoms are otherwise free. A barrier is its top over the starting state. That top wasn't tested for a second unstable direction, so a lower way may lie beside it. The polarisation is half the charge that a reversal moves along c, by Berry phases. Those phases, and the images' and the reversed state's energies, are at (¼, ¼, ¼). The steepest slope is the field along c at which the band's own path would run downhill throughout. Nothing is relaxed in a field, so it only estimates the intrinsic coercive field. Real films switch by nuclei and moving walls, at lower fields. The free path holds no atoms, and its barrier depends on the cell's size. It was searched with PET-MAD, on which its way between the saddles rests. The other methods have only the saddle that is highest in the main one.", "known_errors": ["The checks against measurements give mean differences, for r²SCAN+rVV10 unless another method is named. Our marks were set beforehand. A value's is in brackets, and changes between compositions or stresses have to be within 50% of their size, with 80% going the right way.", "The polarisation, against the remanent one of AlScN, AlBN, AlYN, AlGdN, GaScN and ZnMgO films: 7% off on 15 values (mark 10%); the changes are 37% off; 6 of 6 go the right way. This met our marks.", "The steepest slope of a uniform reversal's energy against its polarisation, in stress-free cells, against alloy films' coercive fields: 4.0 times as large on 9 values (mark 50%). This missed our marks. In clamped AlScN it's 6 times. Films switch by nuclei and moving walls.", "That slope's relative changes, against those of coercive fields: the changes are 39% off; 12 of 14 go the right way. This met our marks.", "Barriers have no measured values. Other dopants weren't checked, nor the effects of vacancies.", "VASP's r²SCAN+rVV10 differs by 1% on 6 barriers (of 228 meV per formula unit on average).", "In undoped crystals, on 24 barriers (of 409 meV per formula unit on average), the differences from the RPA are 3% for r²SCAN+rVV10, 4% for r²SCAN, 8% for PBEsol, 4% for LDA and 2% for HSE06.", "The free path is searched twice, the second time harder, and the lower sound one is kept. ", "Our DFT code warns that the Berry phases' mesh is coarse, but 2×2×4 k-points changed 7 polarisations by 0.2% at most.", "Another quasi-random arrangement of the dopants changed 12 uniform barriers by 4% on average, and 19 meV per formula unit at most."], "starting_state": {"r²SCAN+rVV10": {"a_A": 3.202, "c_A": 4.951, "c_over_a": 1.546, "mean_u": 0.4032, "least_and_most_buckling_of_a_column_A": [0.04, 0.63], "volume_per_cation_site_A3": 21.98, "by_element": {"Al": {"coordination": 3.9, "bond_A": 1.892, "bader_charge_e": 2.49}, "Sc": {"coordination": 3.8, "bond_A": 2.06, "bader_charge_e": 1.88}, "N": {"coordination": 3.8, "bond_A": 1.909, "bader_charge_e": -2.38}}}, "gap_eV": {"r²SCAN+rVV10": 1.16, "HSE06": 1.83}}, "uniform_reversal": {"by the layered hexagonal structure": {"motion": "Each buckled layer flattens, and buckles the other way.", "barrier_meV_per_formula_unit": {"r²SCAN+rVV10": 82.4, "r²SCAN": 90.6, "PBEsol": 58.4, "LDA": 54.2, "HSE06": 81.9}, "polarisation_uC_per_cm2": {"r²SCAN+rVV10": 103.3, "r²SCAN": 103.6, "PBEsol": 101.7, "LDA": 102.7}, "steepest_slope_as_a_field_there_and_back_MV_per_cm": {"r²SCAN+rVV10": [15.1, 16.2], "r²SCAN": [16.5, 17.3], "PBEsol": [11.6, 12.6], "LDA": [11.1, 12.2]}, "reversed_state's_energy_meV_per_formula_unit": {"r²SCAN+rVV10": 1.6, "r²SCAN": 0.9, "PBEsol": 0.3, "LDA": 0.8}, "r²SCAN+rVV10": {"anions'_mean_travel_against_the_cations_A": 0.985, "effective_charge_of_an_anion_over_that_travel_e": -3.0, "images": {"charge_switched_uC_per_cm2": [0.0, 6.0, 15.1, 28.6, 47.6, 72.8, 108.4, 138.0, 161.8, 179.7, 192.3, 200.8, 206.6], "energy_meV_per_formula_unit": [0.0, 5.9, 24.3, 49.4, 70.2, 78.3, 76.8, 82.1, 73.5, 51.6, 26.4, 7.8, 1.6], "largest_force_left_eV_per_A": 0.08}}, "top": {"r²SCAN+rVV10": {"a_A": 3.334, "c_A": 4.345, "c_over_a": 1.303, "mean_u": 0.5297, "least_and_most_buckling_of_a_column_A": [-0.18, 0.08], "volume_per_cation_site_A3": 20.91, "by_element": {"Al": {"coordination": 4.1, "bond_A": 1.927, "bader_charge_e": 2.51}, "Sc": {"coordination": 4.4, "bond_A": 2.078, "bader_charge_e": 1.87}, "N": {"coordination": 4.1, "bond_A": 1.945, "bader_charge_e": -2.4}}}, "gap_eV": {"r²SCAN+rVV10": 1.46, "HSE06": 2.13}}}}, "lowest_free_path_found": {"search": "PET-MAD relaxed 10 paths, towards 1 reversed state. The one that was kept, by its r²SCAN+rVV10 top, began as the route by the layered hexagonal structure, taken by single columns. It has 17 high summits in PET-MAD, of which r²SCAN+rVV10 refined 1.", "barrier_meV_per_formula_unit": {"r²SCAN+rVV10": 49.9, "r²SCAN": 47.2, "PBEsol": 48.6, "LDA": 50.6, "HSE06": 45.6}, "r²SCAN+rVV10": {"barrier_eV_per_cell": 2.4, "barrier_over_the_lowest_uniform_one": 0.61, "columns_at_the_top": {"under a fifth of the way": 8, "on their way": 2, "over four fifths of the way": 14}}, "top": {"r²SCAN+rVV10": {"a_A": 3.208, "c_A": 4.997, "c_over_a": 1.558, "mean_u": 0.5213, "least_and_most_buckling_of_a_column_A": [-0.65, 0.7], "volume_per_cation_site_A3": 22.28, "by_element": {"Al": {"coordination": 3.8, "bond_A": 1.885, "bader_charge_e": 2.49}, "Sc": {"coordination": 3.8, "bond_A": 2.074, "bader_charge_e": 1.89}, "N": {"coordination": 3.7, "bond_A": 1.905, "bader_charge_e": -2.39}}}, "gap_eV": {"r²SCAN+rVV10": 2.13, "HSE06": 2.92}}}, "changes": {"from": "AlN with Sc on 16.7% of the cation sites, stress-free", "the barrier to uniform reversal by the layered hexagonal structure, in meV per formula unit": {"r²SCAN+rVV10": -67.0, "r²SCAN": -68.1, "PBEsol": -57.6, "LDA": -57.5, "HSE06": -65.0, "methods_agree_on_the_sign": "yes"}, "the barrier on the lowest free path found, in meV per formula unit": {"r²SCAN+rVV10": -26.9, "r²SCAN": -26.8, "PBEsol": -25.2, "LDA": -25.8, "HSE06": -28.1, "methods_agree_on_the_sign": "yes"}, "the polarisation that reverses by the layered hexagonal structure, in μC/cm²": {"r²SCAN+rVV10": -20.1, "r²SCAN": -19.9, "PBEsol": -20.6, "LDA": -21.1, "methods_agree_on_the_sign": "yes"}}, "r²SCAN+rVV10_structure_at_the_top_by_the_layered_hexagonal_structure": {"cell_A": [[10.002, 0.0, 0.0], [0.0, 11.549, 0.0], [0.0, 0.0, 8.691]], "fractional_positions": {"Al": "0.0073 0.9963 0.9367; 0.1586 0.2472 0.9671; 0.9990 0.1589 0.2148; 0.1668 0.4128 0.2151; 0.0035 0.9975 0.4906; 0.1617 0.2460 0.4649; 0.9968 0.1660 0.7147; 0.1577 0.4124 0.7143; 0.0036 0.4958 0.9621; 0.1650 0.7606 0.0029; 0.9989 0.6677 0.1998; 0.1569 0.9251 0.2300; 0.0018 0.5025 0.4682; 0.1576 0.7536 0.4426; 0.9736 0.6539 0.7271; 0.3311 0.9934 0.0038; 0.5070 0.2474 0.9678; 0.3311 0.1698 0.2040; 0.4987 0.4093 0.2094; 0.5030 0.2473 0.4650; 0.3321 0.1952 0.7291; 0.3274 0.4968 0.9624; 0.5015 0.7554 0.9419; 0.5065 0.9181 0.2283; 0.5043 0.7574 0.4893; 0.8347 0.2479 0.9622; 0.6702 0.1607 0.2221; 0.6692 0.9967 0.4745; 0.8366 0.2461 0.4675; 0.6718 0.1648 0.7071; 0.8365 0.4134 0.7118; 0.6729 0.5027 0.9704; 0.8334 0.7565 0.9587; 0.8418 0.9214 0.2209; 0.6710 0.4983 0.4610; 0.8406 0.7528 0.4713; 0.6732 0.6651 0.7103; 0.8357 0.9211 0.7072", "Sc": "0.3343 0.9969 0.4721; 0.5097 0.4190 0.7263; 0.3386 0.6661 0.2171; 0.3312 0.4939 0.4699; 0.3223 0.6756 0.7175; 0.6633 0.9966 0.9507; 0.8381 0.4119 0.2213; 0.6689 0.6718 0.2227", "N": "0.9999 0.0033 0.2455; 0.1668 0.2466 0.2284; 0.0017 0.1670 0.4860; 0.1520 0.4076 0.4815; 0.9928 0.0064 0.7209; 0.1593 0.2530 0.7411; 0.9984 0.1627 0.9807; 0.1642 0.4132 0.9861; 0.0148 0.5116 0.2339; 0.1527 0.7552 0.2232; 0.0090 0.6676 0.5100; 0.1600 0.9084 0.4681; 0.9985 0.4949 0.7348; 0.0077 0.6689 0.9573; 0.1684 0.9187 0.9880; 0.3291 0.0090 0.2288; 0.4951 0.2445 0.2298; 0.3320 0.1774 0.5086; 0.5141 0.4100 0.4818; 0.5076 0.2421 0.7406; 0.3320 0.1604 0.9640; 0.4997 0.4172 0.9830; 0.3339 0.4858 0.2274; 0.5001 0.7582 0.2481; 0.3207 0.6775 0.4823; 0.5081 0.9164 0.4685; 0.3182 0.4953 0.7359; 0.5056 0.7312 0.7218; 0.3240 0.6711 0.9746; 0.4850 0.9090 0.9996; 0.6728 0.9985 0.2425; 0.8371 0.2375 0.2380; 0.6672 0.1685 0.4767; 0.8372 0.4176 0.4837; 0.6824 0.0079 0.7222; 0.8330 0.2521 0.7294; 0.6701 0.1760 0.9914; 0.8394 0.4156 0.9805; 0.6567 0.4929 0.2288; 0.8520 0.7544 0.2369; 0.6756 0.6634 0.4860; 0.8365 0.9136 0.4811; 0.6873 0.5055 0.7407; 0.8308 0.7537 0.7315; 0.6687 0.6715 0.9780; 0.8493 0.9131 0.9856"}}, "run_times": ["one route's r²SCAN+rVV10 relaxations and elastic bands in our DFT code, with starts and steps from PET-MAD (92 atoms): 635 s on 8 vCPUs (AMD EPYC).", "a search for paths with PET-MAD, and its r²SCAN+rVV10 saddles in our DFT code, 2 runs (92 atoms): 2,539 to 9,008 s each on 16 vCPUs (Intel Xeon).", "r²SCAN+rVV10 single points in our DFT code, with a search for lower electronic states and Bader charges (92 atoms): 2,148 s on 8 vCPUs (Intel Xeon).", "the phases, bands and saddle relaxed again in r²SCAN, in our DFT code, with steps from PET-MAD (92 atoms): 1,745 s on 8 vCPUs (Intel Xeon).", "r²SCAN single points in our DFT code, with a search for lower electronic states (92 atoms): 316 s on 8 vCPUs (AMD EPYC).", "the phases, bands and saddle relaxed again in PBEsol, in our DFT code, with steps from PET-MAD (92 atoms): 596 s on 8 vCPUs (Intel Xeon).", "PBEsol single points in our DFT code, with a search for lower electronic states (92 atoms): 104 s on 8 vCPUs (Intel Xeon).", "the phases, bands and saddle relaxed again in LDA, in our DFT code, with steps from PET-MAD (92 atoms): 826 s on 8 vCPUs (Intel Xeon).", "LDA single points in our DFT code, with a search for lower electronic states (92 atoms): 60 s on 8 vCPUs (Intel Xeon).", "HSE06 single points in our DFT code, with a search for lower electronic states (92 atoms): 2,678 s on 16 vCPUs (Intel Xeon).", "r²SCAN+rVV10 single points in our DFT code, with a search for lower electronic states and Berry phases (92 atoms): 748 s on 8 vCPUs (Intel Xeon).", "r²SCAN single points in our DFT code, with a search for lower electronic states and Berry phases (92 atoms): 486 s on 8 vCPUs (Intel Xeon).", "PBEsol single points in our DFT code, with a search for lower electronic states and Berry phases (92 atoms): 521 s on 8 vCPUs (Intel Xeon).", "LDA single points in our DFT code, with a search for lower electronic states and Berry phases (92 atoms): 77 s on 8 vCPUs (Intel Xeon)."]}